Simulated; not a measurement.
{"formula": "Nb2O5", "space_group": "C2/c", "property": "a dopant's or impurity's charge states, levels and formation energy", "of": {"defect": "interstitial Ag"}, "series": ["Guests between the atoms in Nb2O5 (C2/c)", "Ag between the atoms in different crystals"], "results": {"r²SCAN": {"method": {"name": "r²SCAN supercell at one k-point, searched from several starting structures in PBEsol, corrected for its size, and set against HSE06's band edges, with the energies of the states that are stable or nearly so from a larger supercell of 168 atoms", "program": "VASP 6.6.1 for the supercells and the alignment of the band edges, and our DFT code for the host's permittivities, gap in HSE06 and competing phases, with our own scripts for the search, the relaxations and the size correction", "known_error": "As it's run here, against 10 measured levels of interstitials (all in Si or Ge), this method was 0.08 eV off on average, or 7% of the gap (18% at worst), where guessing mid-gap is 27% off. Any that it didn't find in the gap (2) count as at its edge. That passed our mark. As it's run here, against 33 measured levels of 4d and 5d metals on a site (21 in Si or Ge), this method was 0.18 eV off on average, or 14% of the gap (35% at worst), and mostly too high, where guessing mid-gap is 26% off. Any that it didn't find in the gap (5) count as at its edge. That passed our mark. The tests of the method as it's run here weren't blind: the calculation, and our rules for which values count, were refined after results on those cases had been seen, though nothing was fitted to them. Formation energies were checked only for 8 interstitial 3d metals in Si, and were 0.43 eV (16%) from measured ones on average, and mostly too low.", "formation_energies": "They are VASP's, all lowered by 0.24 eV, which is our DFT code's difference from it on single points at a charge of +1, each with its own elements. That is because VASP's PAW files here are lighter. At a charge of +5 the shifted energy still lies about 0.27 eV below our DFT code's."}, "values": {"host_band_gap_in_HSE06_eV": 4.06, "stable_charges": [5, 4, 3, 2, 1, 0], "further_charges_may_be_stable": true, "transition_levels": [{"charges": "+5/+4", "above_valence_band_eV": 0.81, "below_conduction_band_eV": 3.25}, {"charges": "+4/+3", "above_valence_band_eV": 0.98, "below_conduction_band_eV": 3.08}, {"charges": "+3/+2", "above_valence_band_eV": 1.37, "below_conduction_band_eV": 2.69}, {"charges": "+2/+1", "above_valence_band_eV": 1.48, "below_conduction_band_eV": 2.58}, {"charges": "+1/0", "above_valence_band_eV": null, "below_conduction_band_eV": null}], "formation_energy_with_fermi_level_at_valence_band_top_eV": {"+5": -5.61, "+4": -4.8, "+3": -3.82, "+2": -2.44, "+1": -0.96, "0": null}, "formation_energy_with_fermi_level_in_mid_gap_eV": 1.07, "growth_for_these_energies": {"favours_the_defect": "most", "chemical_potentials_from_elements_at_0_K_eV": {"Ag": 0.0}, "in_equilibrium_with": ["elemental Ag"]}, "unpaired_electrons": {"+5": 0, "+4": 1, "+3": null, "+2": 1, "+1": 0}, "capture_of_a_carrier": {"charge_before": 2, "captures": "electron", "zero_phonon_line_eV": 2.58, "relaxation_energy_eV": 1.05, "mean_phonon_energy_meV": 53, "huang_rhys_factor": null, "classical_barrier_to_nonradiative_capture_eV": 0.55, "emission_peak_if_radiative_eV": 1.53, "emission_width_at_300_K_eV": 0.63}}, "bader_charges": {"method": "Bader's partition of r²SCAN's density in our DFT code, on VASP's structures and spins, in units of e. They are usually much smaller than formal charges.", "by_the_cell's_charge": {"+5": {"guest": 1.58, "nearest_neighbours": [{"element": "O", "count": 6, "mean_charge": -1.0, "in_the_perfect_crystal": -1.12}]}, "+4": {"guest": 1.4, "nearest_neighbours": [{"element": "O", "count": 6, "mean_charge": -1.05, "in_the_perfect_crystal": -1.12}]}, "+3": {"guest": 1.24, "nearest_neighbours": [{"element": "O", "count": 5, "mean_charge": -1.06, "in_the_perfect_crystal": -1.1}]}, "+2": {"guest": 1.0, "nearest_neighbours": [{"element": "O", "count": 5, "mean_charge": -1.1, "in_the_perfect_crystal": -1.1}]}, "+1": {"guest": 0.7, "nearest_neighbours": [{"element": "O", "count": 3, "mean_charge": -1.12, "in_the_perfect_crystal": -1.09}]}}}, "second_code": {"method": "Our DFT code repeated the stable states in r²SCAN as single points on VASP's structures and spins, with its own PAW files and its own energies of the elements. It then searched each for a lower electronic state, with the spin free and the atoms held. The structures, the band edges, any change in a larger supercell and any hydrogen-like estimate are taken from the first calculation, so those aren't checked.", "levels_above_valence_band": {"(+5/+4)": {"VASP_eV": 0.81, "dft_eV": 0.77, "difference_as_percent_of_the_gap": -1.0}, "(+4/+3)": {"VASP_eV": 0.98, "dft_eV": 0.93, "difference_as_percent_of_the_gap": -1.3}, "(+3/+2)": {"VASP_eV": 1.37, "dft_eV": 1.29, "difference_as_percent_of_the_gap": -2.1}, "(+2/+1)": {"VASP_eV": 1.48, "dft_eV": 1.39, "difference_as_percent_of_the_gap": -2.2}}, "formation_energy_from_the_elements_in_mid_gap": {"dft_eV": 1.07, "difference_as_percent": -18.5}, "search_by_charge": {"+5": "It found no state more than 0.05 eV lower.", "+4": "It found no state more than 0.05 eV lower.", "+3": "It found no state more than 0.05 eV lower.", "+2": "It found no state more than 0.05 eV lower.", "+1": "It found no state more than 0.05 eV lower."}}, "g0w0": {"method": "Our DFT code ran G₀W₀ from r²SCAN, without spin–orbit coupling, on the host's own cell, with a k-mesh of 3×3×3, and on the defect's closed shells, with the supercell's 70 sites and one k-point. A closed shell's quasiparticle gives the level with the atoms held, and our own code corrects that for the cell's size, taking its charge as a point. VASP's energy of the relaxation that follows is added where an electron leaves, and subtracted where one arrives. A level that takes several electrons at once is the mean of its steps. These levels weren't converged in the cell's size or checked against measurements, and a d or f level can depend strongly on the functional from which G₀W₀ starts.", "host's_gap_eV": 4.08, "levels": {"(+5/+4)": {"r²SCAN's_level_as_percent_of_HSE06's_gap": 20, "G₀W₀'s_level_above_its_valence_band_eV": 0.51, "as_percent_of_its_gap": 12, "steps": [{"from_charge": 5, "to_charge": 4, "G₀W₀'s_level_with_the_atoms_held_eV": 1.48, "r²SCAN's_relaxation_energy_eV": 0.76, "change_in_a_larger_supercell_eV": -0.21}]}, "(+4/+3)": {"r²SCAN's_level_as_percent_of_HSE06's_gap": 24, "G₀W₀'s_level_above_its_valence_band_eV": 0.63, "as_percent_of_its_gap": 15, "steps": [{"from_charge": 3, "to_charge": 4, "G₀W₀'s_level_with_the_atoms_held_eV": 0.01, "r²SCAN's_relaxation_energy_eV": 0.79, "change_in_a_larger_supercell_eV": -0.17}]}, "(+3/+2)": {"r²SCAN's_level_as_percent_of_HSE06's_gap": 34, "G₀W₀'s_level_above_its_valence_band_eV": 1.08, "as_percent_of_its_gap": 27, "steps": [{"from_charge": 3, "to_charge": 2, "G₀W₀'s_level_with_the_atoms_held_eV": 2.15, "r²SCAN's_relaxation_energy_eV": 0.97, "change_in_a_larger_supercell_eV": -0.09}]}, "(+2/+1)": {"r²SCAN's_level_as_percent_of_HSE06's_gap": 36, "G₀W₀'s_level_above_its_valence_band_eV": 1.15, "as_percent_of_its_gap": 28, "steps": [{"from_charge": 1, "to_charge": 2, "G₀W₀'s_level_with_the_atoms_held_eV": 0.34, "r²SCAN's_relaxation_energy_eV": 0.82, "change_in_a_larger_supercell_eV": -0.01}]}}}}, "HSE06": {"method": {"name": "HSE06 supercell at one k-point, with the atoms relaxed from where r²SCAN left them after a search in PBEsol, and also from where the other hybrid did, and corrected for its size, with r²SCAN's changes of energy in a larger supercell of 168 atoms", "program": "Our DFT code, after the semilocal runs in VASP 6.6.1, with our own scripts for the search, the relaxations and the size correction", "known_error": "As it's run here, against 9 measured levels of interstitials (all in Si or Ge), this method was 0.13 eV off on average, or 12% of the gap (28% at worst), where guessing mid-gap is 26% off. Any that it didn't find in the gap (2) count as at its edge. That missed our pass mark, since it lacked over a fifth of the levels. It gave no value for 1 more. As it's run here, against 33 measured levels of 4d and 5d metals on a site (21 in Si or Ge), this method was 0.12 eV off on average, or 10% of the gap (32% at worst), and mostly too high, where guessing mid-gap is 26% off. Any that it didn't find in the gap (6) count as at its edge. That passed our mark. The tests of the method as it's run here weren't blind: the calculation, and our rules for which values count, were refined after results on those cases had been seen, though nothing was fitted to them."}, "values": {"host_band_gap_eV": 4.08, "stable_charges": [5, 4, 3, 2, 1, 0], "further_charges_may_be_stable": true, "transition_levels": [{"charges": "+5/+4", "above_valence_band_eV": 0.54, "below_conduction_band_eV": 3.54}, {"charges": "+4/+3", "above_valence_band_eV": 0.63, "below_conduction_band_eV": 3.45}, {"charges": "+3/+2", "above_valence_band_eV": 1.1, "below_conduction_band_eV": 2.98}, {"charges": "+2/+1", "above_valence_band_eV": 1.23, "below_conduction_band_eV": 2.85}, {"charges": "+1/0", "above_valence_band_eV": null, "below_conduction_band_eV": null}], "capture_of_a_carrier": {"charge_before": 2, "captures": "electron", "zero_phonon_line_eV": 2.85, "relaxation_energy_eV": 1.31, "mean_phonon_energy_meV": 58, "huang_rhys_factor": null, "classical_barrier_to_nonradiative_capture_eV": 0.46, "emission_peak_if_radiative_eV": 1.54, "emission_width_at_300_K_eV": 0.72}}}, "DD-RSH-CAM": {"method": {"name": "DD-RSH-CAM supercell at one k-point, with the atoms relaxed from where r²SCAN left them after a search in PBEsol, and also from where the other hybrid did, and corrected for its size, with r²SCAN's changes of energy in a larger supercell of 168 atoms", "program": "Our DFT code, after the semilocal runs in VASP 6.6.1, with our own scripts for the search, the relaxations and the size correction", "known_error": "As it's run here, against 9 measured levels of interstitials (all in Si or Ge), this method was 0.23 eV off on average, or 20% of the gap (54% at worst), and mostly too high, where guessing mid-gap is 26% off. Any that it didn't find in the gap (2) count as at its edge. That missed our pass mark, since it lacked over a fifth of the levels. It gave no value for 1 more. As it's run here, against 31 measured levels of 4d and 5d metals on a site (21 in Si or Ge), this method was 0.17 eV off on average, or 13% of the gap (32% at worst), and mostly too high, where guessing mid-gap is 25% off. Any that it didn't find in the gap (6) count as at its edge. That passed our mark. It gave no value for 2 more. The tests of the method as it's run here weren't blind: the calculation, and our rules for which values count, were refined after results on those cases had been seen, though nothing was fitted to them."}, "values": {"host_band_gap_eV": 4.82, "stable_charges": [5, 4, 3, 2, 1, 0], "further_charges_may_be_stable": true, "transition_levels": [{"charges": "+5/+4", "above_valence_band_eV": 0.63, "below_conduction_band_eV": 4.19}, {"charges": "+4/+3", "above_valence_band_eV": 1.12, "below_conduction_band_eV": 3.69}, {"charges": "+3/+2", "above_valence_band_eV": 1.47, "below_conduction_band_eV": 3.35}, {"charges": "+2/+1", "above_valence_band_eV": 1.68, "below_conduction_band_eV": 3.14}, {"charges": "+1/0", "above_valence_band_eV": null, "below_conduction_band_eV": null}], "capture_of_a_carrier": {"charge_before": 2, "captures": "electron", "zero_phonon_line_eV": 3.14, "relaxation_energy_eV": 1.45, "mean_phonon_energy_meV": 61, "huang_rhys_factor": null, "classical_barrier_to_nonradiative_capture_eV": 0.5, "emission_peak_if_radiative_eV": 1.69, "emission_width_at_300_K_eV": 0.77}}}}, "formation_energy_from_the_elements_in_mid_gap": {"about": "The guest comes from its element at 0 K, and any atom that it replaces returns to its own, so no compound limits their chemical potentials. The Fermi level is in the middle of HSE06's gap, and each method has its own lowest charge there. The elements have r²SCAN's structures and magnetic orders in each method, but for weak moments and moves worth under 0.05 eV, and any change that r²SCAN found in a larger supercell is added in each. Unless it's noted otherwise, the r²SCAN and rev-vdW-DF2 values are VASP's, shifted by our DFT code's difference from it on single points in r²SCAN. The HSE06 value comes from the same code and supercells as its levels, with no dispersion forces. The rev-vdW-DF2 value comes from single points in VASP on r²SCAN's structures and spins, at each charge within 0.5 eV of the lowest in r²SCAN. HSE06's and rev-vdW-DF2's formation energies haven't been checked against measurements. The shift of VASP's values is 0.24 eV downwards.", "r²SCAN": {"program": "VASP, shifted towards our DFT code", "charge": 1, "energy_eV": 1.07}, "HSE06": {"program": "our DFT code", "charge": 1, "energy_eV": 1.1, "by_charge_with_fermi_level_at_valence_band_top_eV": {"+5": -4.45, "+4": -3.91, "+3": -3.28, "+2": -2.17, "+1": -0.94}}, "rev-vdW-DF2": {"program": "VASP, shifted towards our DFT code", "charge": 1, "energy_eV": 1.16}, "agreement": {"on_the_sign": "they agree", "spread_eV": 0.09, "spread_as_percent_of_the_mean_size": 8}}, "explaining_quantities": {"about": "These are for the first supercell, and the charges that came out stable, except those whose energy is only an estimate. Each functional relaxes from the last one's structure, and stops once it's predicted to gain under 8 meV more (16 in r²SCAN, after its first step), so distances may be a few hundredths of an Å off its own minimum, or still the last one's. One k-point can split bonds that should be equal, by as much as 6% for a soft centre in a narrow gap, and so a splitting of that size doesn't show a real distortion. A guest's move off its site may be false too. Orbitals are Kohn–Sham ones at the supercell's one k-point, which misses the band edges, and count from that functional's own valence-band top with no correction for the cell's charge, so they aren't transition levels. The nearest atoms needn't all be bonded.", "host_band_edges_on_r²SCAN's_structure_with_the_mean_potentials_aligned": {"r²SCAN": {"valence_band_top_eV": 0.0, "conduction_band_bottom_eV": 3.01}, "HSE06": {"valence_band_top_eV": -0.7, "conduction_band_bottom_eV": 3.36}}, "host_static_permittivity_in_r²SCAN_principal_values": [17.1, 30.3, 58.0], "r²SCAN": {"moments_and_shares": "within VASP's atomic spheres", "by_charge": {"+5": {"nearest_atoms_Å": {"O": [1.95, 1.97, 1.98, 1.99, 2.0, 2.03]}, "largest_move_of_a_host_atom_Å": 0.37, "the_cell's_moment_μB": 0, "highest_filled_orbital": {"eV": -0.12, "percent_on_the_guest": 0}, "lowest_empty_orbital": {"eV": 0.99, "percent_on_the_guest": 33}}, "+4": {"nearest_atoms_Å": {"O": [1.98, 1.98, 1.98, 2.02, 2.16, 2.23]}, "largest_move_of_a_host_atom_Å": 0.32, "the_cell's_moment_μB": 1, "moment_on_the_guest_μB": 0.28, "highest_filled_orbital": {"eV": 0.21, "percent_on_the_guest": 28}, "lowest_empty_orbital": {"eV": 1.01, "percent_on_the_guest": 32}}, "+3": {"is_settled": false, "nearest_atoms_Å": {"O": [1.98, 1.98, 2.0, 2.04, 2.31, 2.45]}, "largest_move_of_a_host_atom_Å": 0.27, "the_cell's_moment_μB": 0, "highest_filled_orbital": {"eV": 0.36, "percent_on_the_guest": 30}, "lowest_empty_orbital": {"eV": 1.39, "percent_on_the_guest": 40}}, "+2": {"nearest_atoms_Å": {"O": [2.03, 2.1, 2.14, 2.2, 2.35, 2.48]}, "largest_move_of_a_host_atom_Å": 0.23, "the_cell's_moment_μB": 1, "moment_on_the_guest_μB": 0.42, "highest_filled_orbital": {"eV": 0.58, "percent_on_the_guest": 39}, "lowest_empty_orbital": {"eV": 1.37, "percent_on_the_guest": 46}}, "+1": {"nearest_atoms_Å": {"O": [2.07, 2.11, 2.12, 2.72]}, "largest_move_of_a_host_atom_Å": 0.35, "the_cell's_moment_μB": 0, "highest_filled_orbital": {"eV": 0.61, "percent_on_the_guest": 47}, "lowest_empty_orbital": {"eV": 3.11, "percent_on_the_guest": 1}}}}, "HSE06": {"moments_and_shares": "Hirshfeld's and Voronoi's, in our DFT code", "by_charge": {"+5": {"nearest_atoms_Å": {"O": [1.92, 1.96, 1.98, 1.98, 1.99, 2.0]}, "largest_move_of_a_host_atom_Å": 0.35, "the_cell's_moment_μB": 0, "highest_filled_orbital": {"eV": -0.15, "percent_on_the_guest": 0}, "lowest_empty_orbital": {"eV": 2.06, "percent_on_the_guest": 30}}, "+4": {"nearest_atoms_Å": {"O": [1.95, 1.98, 1.99, 1.99, 2.19, 2.21]}, "largest_move_of_a_host_atom_Å": 0.31, "the_cell's_moment_μB": 1, "moment_on_the_guest_μB": 0.28, "highest_filled_orbital": {"eV": 0.03, "percent_on_the_guest": 19}, "lowest_empty_orbital": {"eV": 1.93, "percent_on_the_guest": 28}}, "+3": {"nearest_atoms_Å": {"O": [1.97, 1.98, 1.99, 2.01, 2.34, 2.44]}, "largest_move_of_a_host_atom_Å": 0.26, "the_cell's_moment_μB": 0, "highest_filled_orbital": {"eV": 0.22, "percent_on_the_guest": 20}, "lowest_empty_orbital": {"eV": 2.53, "percent_on_the_guest": 36}}, "+2": {"nearest_atoms_Å": {"O": [2.05, 2.1, 2.12, 2.24, 2.31, 2.49]}, "largest_move_of_a_host_atom_Å": 0.2, "the_cell's_moment_μB": 1, "moment_on_the_guest_μB": 0.48, "highest_filled_orbital": {"eV": 0.41, "percent_on_the_guest": 27}, "lowest_empty_orbital": {"eV": 2.5, "percent_on_the_guest": 45}}, "+1": {"nearest_atoms_Å": {"O": [2.09, 2.14, 2.15, 2.71]}, "largest_move_of_a_host_atom_Å": 0.28, "the_cell's_moment_μB": 0, "highest_filled_orbital": {"eV": 0.51, "percent_on_the_guest": 40}, "lowest_empty_orbital": {"eV": 4.27, "percent_on_the_guest": 1}}}}, "DD-RSH-CAM": {"moments_and_shares": "Hirshfeld's and Voronoi's, in our DFT code", "by_charge": {"+5": {"nearest_atoms_Å": {"O": [1.9, 1.94, 1.97, 1.98, 1.99, 1.99]}, "largest_move_of_a_host_atom_Å": 0.34, "the_cell's_moment_μB": 0, "highest_filled_orbital": {"eV": -0.16, "percent_on_the_guest": 0}, "lowest_empty_orbital": {"eV": 2.93, "percent_on_the_guest": 30}}, "+4": {"nearest_atoms_Å": {"O": [1.94, 1.97, 1.98, 1.99, 2.34, 2.35]}, "largest_move_of_a_host_atom_Å": 0.42, "the_cell's_moment_μB": 1, "moment_on_the_guest_μB": 0.08, "highest_filled_orbital": {"eV": -0.13, "percent_on_the_guest": 4}, "lowest_empty_orbital": {"eV": 3.33, "percent_on_the_guest": 36}}, "+3": {"nearest_atoms_Å": {"O": [2.08, 2.09, 2.11, 2.13, 2.13, 2.2]}, "largest_move_of_a_host_atom_Å": 0.25, "the_cell's_moment_μB": 2, "moment_on_the_guest_μB": 0.75, "highest_filled_orbital": {"eV": -0.06, "percent_on_the_guest": 16}, "lowest_empty_orbital": {"eV": 3.24, "percent_on_the_guest": 35}}, "+2": {"nearest_atoms_Å": {"O": [2.06, 2.1, 2.11, 2.25, 2.29, 2.47]}, "largest_move_of_a_host_atom_Å": 0.2, "the_cell's_moment_μB": 1, "moment_on_the_guest_μB": 0.52, "highest_filled_orbital": {"eV": 0.38, "percent_on_the_guest": 23}, "lowest_empty_orbital": {"eV": 3.58, "percent_on_the_guest": 47}}, "+1": {"nearest_atoms_Å": {"O": [2.1, 2.15, 2.16, 2.7]}, "largest_move_of_a_host_atom_Å": 0.26, "the_cell's_moment_μB": 0, "highest_filled_orbital": {"eV": 0.46, "percent_on_the_guest": 37}, "lowest_empty_orbital": {"eV": 5.05, "percent_on_the_guest": 1}}}}}, "structure": {"host": {"relaxed_in": "r²SCAN", "relaxed_by": "our DFT code", "cell": {"a": 12.795, "b": 4.893, "c": 5.577, "beta": 104.55}, "sites": [["Nb", "8f", 0.1403, 0.2423, 0.2512], ["O", "4e", 0, 0.1056, 0.25], ["O", "8f", 0.1099, 0.4453, 0.9734], ["O", "8f", 0.2055, 0.07, 0.6279]], "starting_structure": "a measured one from the Crystallography Open Database"}, "defect_in_r²SCAN": {"supercell_vectors_Å": [[6.397, -7.339, 0.03], [-7.823, -2.446, 5.362], [-4.971, -7.339, -5.421]], "the_16_nearest_atoms_from_the_guest_by_charge_Å": {"+5": [["O", -0.98, 1.49, 0.8], ["O", -0.23, 0.88, -1.75], ["O", 0.7, -1.69, -0.77], ["O", 0.05, -0.67, 1.87], ["O", 1.77, 0.79, 0.45], ["O", -1.84, -0.87, -0.05], ["Nb", -1.91, -0.04, 2.18], ["Nb", -1.06, 2.72, -0.81], ["Nb", 2.04, -0.06, 2.28], ["Nb", -1.12, -2.76, -0.78], ["O", 0.76, 3.19, -0.64], ["O", -1.32, -1.66, -2.72], ["Nb", -0.33, -0.17, -3.44], ["O", -2.78, 1.57, -1.34], ["O", 2.83, -1.62, 1.43], ["Nb", 2.54, -2.44, -0.64]], "+4": [["O", -1.02, 1.47, 0.83], ["O", -0.28, 0.89, -1.75], ["O", 0.67, -1.71, -0.74], ["O", 0.02, -0.68, 1.9], ["O", 1.87, 0.9, 0.59], ["O", -2.03, -0.93, 0.03], ["Nb", -1.93, -0.05, 2.19], ["Nb", -1.09, 2.69, -0.74], ["Nb", 1.99, -0.05, 2.27], ["Nb", -1.19, -2.71, -0.7], ["O", 0.73, 3.18, -0.59], ["O", -1.38, -1.63, -2.67], ["Nb", -0.37, -0.16, -3.41], ["O", -2.82, 1.55, -1.3], ["Nb", 2.5, -2.45, -0.6], ["O", 2.8, -1.62, 1.47]], "+3, not settled": [["O", -0.32, 0.91, -1.73], ["O", 0.62, -1.75, -0.7], ["O", -1.07, 1.45, 0.86], ["O", -0.02, -0.69, 1.92], ["O", 1.94, 1.0, 0.74], ["O", -2.23, -0.99, 0.1], ["Nb", -1.96, -0.06, 2.2], ["Nb", -1.13, 2.67, -0.68], ["Nb", -1.29, -2.62, -0.61], ["Nb", 1.92, -0.03, 2.29], ["O", 0.69, 3.17, -0.52], ["O", -1.45, -1.6, -2.6], ["Nb", -0.4, -0.16, -3.37], ["O", -2.88, 1.54, -1.25], ["O", 2.45, 1.44, -2.03], ["Nb", 2.46, -2.45, -0.55]], "+2": [["O", -0.52, 1.87, 0.6], ["O", 0.54, -0.99, 1.77], ["O", 1.22, -1.45, -0.99], ["O", -1.78, -0.97, -0.85], ["O", 0.16, 0.75, -2.22], ["O", 2.28, 0.96, -0.2], ["Nb", 1.26, -2.58, 0.55], ["Nb", -1.71, 0.11, -2.38], ["Nb", 1.37, 2.61, 0.5], ["Nb", 2.02, 0.1, -2.29], ["O", -0.56, -3.15, 0.44], ["Nb", 0.54, 0.15, 3.28], ["O", -2.32, -1.43, 1.93], ["O", 1.57, 1.62, 2.51], ["Nb", -2.36, 2.49, 0.47], ["Nb", -2.39, -2.48, 0.44]], "+1": [["O", -0.04, -2.07, -0.01], ["O", 1.17, 1.09, 1.37], ["O", -1.21, 1.05, -1.39], ["O", 1.77, 1.45, -1.48], ["O", -1.8, 1.43, 1.46], ["O", -0.72, -0.79, 2.66], ["O", 0.68, -0.79, -2.68], ["O", 2.78, -0.91, -0.64], ["Nb", 1.09, -0.12, 2.8], ["O", -2.82, -0.92, 0.63], ["Nb", -1.13, -0.14, -2.85], ["Nb", -1.82, 2.48, -0.05], ["Nb", 1.81, 2.53, 0.01], ["Nb", 1.83, -2.54, -0.03], ["O", -0.02, 3.17, -0.02], ["Nb", -1.93, -2.56, -0.02]]}}}, "notes": {"on all the methods": ["Charges from +5 to −1 were calculated, in a supercell of 70 atoms whose images lie 9.7 Å apart. There, at one mean-value k-point, away from Γ, VASP relaxed 170 defect structures with PBEsol, and then, with r²SCAN, the best at each charge that the defect held. A relaxation stops, often at its first step in the second functional, once it is predicted to gain under 4 meV more in the first or 8 meV in the second (16 after its first step), and that gain is counted. One that runs out of steps may have up to 50 meV left. The size correction (after Kumagai and Oba) uses a static permittivity of 17 to 58 by axis. Of the structures in PBEsol, 112 began from random places, at charges of +5, +4, +3, +2 and +1, and two of these came to no usable end. An earlier best structure at each such charge was also relaxed further in PBEsol, towards a tolerance of 0.2 meV. Where PBEsol left other forms near the best there, the lowest few were relaxed in r²SCAN too. Last, five in PBEsol began from the best structure of a nearby charge. That stage found no clearly lower state that is counted. Since the first supercell's size can decide between close structures, one more of them, at a charge of +3, was relaxed in r²SCAN in a larger one too. No clearly lower state came of that.", "No charge more positive than +5 was calculated, though it may reach one, so a level may be missing, and the formation energy too high.", "Only its likeliest places and some random ones were calculated, so a lower one may have been missed.", "A guest that takes a host atom's site, and leaves that atom between the others, can count as this defect too, but the search often misses such forms. The values aren't compared with those of the two as separate defects, which may cost less.", "Only the nearest neighbours are listed, so longer bonds may be left out.", "Every value leaves out spin–orbit coupling, which in r²SCAN hardly changes the host's gap.", "The host was relaxed with its symmetry kept. On a coarser k-mesh that both codes took, VASP's gap with the supercell's PAW files differs from our DFT code's in HSE06 by −0.085 eV (−2.1%), and in DD-RSH-CAM by −0.088 eV (−1.8%). The conduction-band bottom is set by our DFT code's gap, so depths below it from VASP's cells would change by as much against VASP's own.", "DD-RSH-CAM's share of exact exchange comes from the electronic permittivity in r²SCAN, and wasn't made self-consistent. Fitted to the screening in the random-phase approximation on r²SCAN's bands, its inverse range is 1.41 Å⁻¹.", "The search can still miss a lower structure. In 91 settled defects of a random sample, twelve further random starting structures at each charge that they held lowered the least energy at some Fermi level by over 0.1 eV in 11, in r²SCAN's first supercell. The median of those falls was 0.4 eV (17% of the gap), and the largest 1.9 eV. Counting unstable charges too, 27 of 424 states fell by over 0.1 eV. This record's search had one more round than was tested there, and how often that still misses a structure wasn't measured.", "To scale any error here, 0.1 eV is 2.5% of this crystal's gap in HSE06. The tests and other runs of ours that the methods' notes cite mostly used earlier builds of the programs."], "on r²SCAN": ["Aligned by the mean electrostatic potential, HSE06's valence-band top lies 0.70 eV below r²SCAN's, and its conduction-band bottom 0.35 eV above r²SCAN's, whose gap is 3.01 eV with the supercell's settings. Unless it is said below, a deep level stays put while those edges move, so its depth changes by that edge's shift.", "With r²SCAN, VASP also relaxed the states that are stable or nearly so in a larger supercell, of 168 atoms whose images lie 12.8 Å apart, and corrected them likewise. That changed their energies by +0.41 eV at +5, +0.20 eV at +4, +0.03 eV at +3, −0.06 eV at +2 and −0.07 eV at +1. The results include those changes, while the structures and the relaxation that follows a capture are the first cell's. Any other charge takes the change of the nearest one that was repeated. Counting from the valence-band top, the first cell alone gave (+5/+4) at 1.02 eV; (+4/+3) at 1.16 eV; (+3/+2) at 1.46 eV; (+2/+1) at 1.49 eV; (+1/0) not settled. A still larger cell might move (+5/+4) and (+4/+3) by up to as much again, either way.", "The level (+1/0) isn't settled: at a charge of 0, its electron might trap itself in so polar a crystal, and no distortion that would trap it was calculated. It isn't known whether the defect can turn negative.", "At a charge of +1, it has 3 O at 2.07 to 2.12 Å. At a charge of +2, with one unpaired electron and 58% of the atoms' spin on one Ag and one O, it has 5 O at 2.03 to 2.35 Å. At a charge of +3, it has 5 O at 1.98 to 2.31 Å. At a charge of +4, with one unpaired electron and 72% of the atoms' spin on one Ag and two O, it has 6 O at 1.98 to 2.23 Å. At a charge of +5, it has 6 O at 1.95 to 2.03 Å.", "At a charge of +2 the defect can capture an electron from the conduction-band bottom, which frees 2.58 eV. The atoms then move, by 7.8 amu^½ Å in mass-weighted distance, and give 1.05 eV to phonons, so the emission peaks at 1.53 eV. Of that relaxation, 0.28 eV is the correction for the cell's size, mostly for the ions' polarisation beyond it. The motion and its forces are only those within the cell. By the forces that set off that motion, the phonons' mean energy is 53 meV. That makes the band 0.55 eV wide at half its height in the cold, and 0.63 eV at 300 K. The two states' parabolas cross 0.55 eV up, which is the classical barrier to capture without light. Any error in HSE06's gap passes into these energies. Stiff modes rule the phonons' mean energy, and far softer ones the atoms' motion, so that Huang–Rhys factor can't be trusted. This isn't the light of a transition within Ag's own d or f shells, which wasn't calculated. In our tests of an earlier version of this method in GaN, emission peaks were 0.15 to 0.9 eV too low, or 4 to 26% of its gap.", "Where Ag has a partly filled d or f shell, its levels are less sure, since r²SCAN misplaces such a shell. The spin isn't settled, since in the first supercell, with two unpaired electrons the charge of +3 lies only about 0.03 eV higher than with none. At a charge of +5 the correction for the cell's size is 2.1 eV. It takes the charge as a point, and hasn't been tested here at so high a charge, so what rests on that state is less sure than usual.", "These further numbers aren't settled. With a calculated band mass of 1.2 free-electron masses, a hydrogen-like model would bind the electron at a charge of 0 by roughly 0.017 eV.", "These numbers aren't settled, and are only for information. With the Fermi level at the valence-band top, the formation energy came out at 3.08 eV or less at a charge of 0. A bound isn't a run's energy, but that of the next charge with a weakly bound carrier added.", "With the Fermi level less than 1.27 eV above the valence-band top its energy is below zero, so it would form until it had pushed the Fermi level back.", "The size correction reaches 2.1 eV in the first supercell, so the energy at a charge of +5 and +4 is less sure. The charges +4 and +2 are stable by 0.09 eV at most, which is within this method's error, so they may not all be stable. In such a compound of Nb, HSE06's gap may be too wide as well as too narrow, and the levels' depths err with it. The edges' error also passes into the formation energies of charged states, and of those with a shallow or localised carrier.", "The chemical potentials rest on energies at 0 K in r²SCAN, by our DFT code, of the elements, the host and any competing phases, each relaxed within its symmetry and searched for lower magnetic states in small cells. Those phases were picked from lists of known and predicted crystals by earlier calculations and learned potentials' estimates, so one may have been missed. Unmeasured cells that seem to be only the host with a little of the guest weren't counted."], "on HSE06": ["Our DFT code then relaxed the perfect cell and eight of the defect's structures in HSE06, on the same lattice. The perfect cell's atoms moved by up to 0.11 Å, which gained 1.05 eV, and the defect's structures were given the same moves beforehand. The valence-band top and the gap of 4.08 eV are HSE06's by our DFT code for the crystal's own cell, whose atoms were relaxed likewise, but on a k-mesh and with its symmetry kept. That widened the gap by 0.02 eV.", "At each structure's end our DFT code searched for a lower electronic state, with the net spin free. The atoms were held in that search, so it can miss a state that is lower only once they have moved. For the states that count it found none more than 0.03 eV lower.", "At a charge of +4 the defect was also relaxed from the structure and spin that it has in DD-RSH-CAM, which gave no clearly lower state that it holds tightly. At a charge of +3 the defect was also relaxed from the structure and spin that it has in DD-RSH-CAM, which gave no clearly lower state that it holds tightly.", "With r²SCAN, VASP also relaxed the states that are stable or nearly so in a larger supercell, of 168 atoms whose images lie 12.8 Å apart, and corrected them likewise. That changed their energies by +0.41 eV at +5, +0.20 eV at +4, +0.03 eV at +3, −0.06 eV at +2 and −0.07 eV at +1. HSE06 wasn't run in that cell, and its energies at those charges are given the same changes. A still larger cell might move a level by up to as much again, either way. Any other charge takes the change of the nearest one that was repeated.", "As the Fermi level rises through the gap, the defect's charge goes from +5 to +4, then +3, then +2, then +1, then 0. (+5/+4) lies 0.54 eV above the valence-band top and 3.54 eV below the conduction-band bottom. (+4/+3) lies 0.63 eV above the valence-band top and 3.45 eV below the conduction-band bottom. (+3/+2) lies 1.10 eV above the valence-band top and 2.98 eV below the conduction-band bottom. (+2/+1) lies 1.23 eV above the valence-band top and 2.85 eV below the conduction-band bottom. (+1/0) isn't settled: at a charge of 0, its electron might trap itself in so polar a crystal, and no distortion that would trap it was calculated. It isn't known whether the defect can turn negative.", "Counting from the valence-band top, the study from r²SCAN's energies, in HSE06's gap of 4.06 eV on r²SCAN's structure, has (+5/+4) at 0.81 eV; (+4/+3) at 0.99 eV; (+3/+2) at 1.37 eV; (+2/+1) at 1.48 eV; (+1/0) not settled.", "At a charge of +1, it has 3 O at 2.09 to 2.15 Å. At a charge of +2, with one unpaired electron and 46% of the atoms' spin on one Ag, it has 6 O at 2.05 to 2.49 Å. At a charge of +3, it has 5 O at 1.97 to 2.34 Å. At a charge of +4, with one unpaired electron and 75% of the atoms' spin on two O and one Ag, it has 6 O at 1.95 to 2.21 Å. At a charge of +5, it has 6 O at 1.92 to 2.00 Å.", "The defect's own relaxation in HSE06 gained 0.26 eV at +5, 0.19 eV at +4, 0.17 eV at +3, 0.11 eV at +2 and 0.10 eV at +1.", "At a charge of +2 the defect can capture an electron from the conduction-band bottom, which frees 2.85 eV. Of that relaxation, 0.30 eV is the correction for the cell's size, mostly for the ions' polarisation beyond it. The motion and its forces are only those within the cell. By the forces that set off that motion, the phonons' mean energy is 58 meV. That makes the band 0.65 eV wide at half its height in the cold, and 0.72 eV at 300 K. The two states' parabolas cross 0.46 eV up, which is the classical barrier to capture without light. Any error in HSE06's gap passes into these energies. Stiff modes rule the phonons' mean energy, and far softer ones the atoms' motion, so that Huang–Rhys factor can't be trusted. This isn't the light of a transition within Ag's own d or f shells, which wasn't calculated. This hybrid's light, as it's calculated here, wasn't checked against measurement.", "Where Ag has a partly filled d or f shell, its levels are less sure, since its starting structures and spins come from semilocal functionals, and a hybrid too can misplace such a shell. At a charge of +5 the correction for the cell's size is 0.5 eV. It takes the charge as a point, and hasn't been tested here at so high a charge, so what rests on that state is less sure than usual.", "The charges +4 and +2 are stable by 0.06 eV at most, which is within this method's error, so they may not all be stable. In such a compound of Nb, HSE06's gap may be too wide as well as too narrow, and the levels' depths err with it.", "The search can miss holes that are trapped on separate anions, and the hybrid was given a further start for them only where its notes say so, on one choice of atoms. So a state with several holes may lie lower than any here, by some tenths of an eV or more, which would move or add levels on the valence band's side."], "on DD-RSH-CAM": ["Our DFT code then relaxed the perfect cell and seven of the defect's structures in DD-RSH-CAM, on the same lattice. The perfect cell's atoms moved by up to 0.15 Å, which gained 1.88 eV, and the defect's structures were given the same moves beforehand. The valence-band top and the gap of 4.82 eV are DD-RSH-CAM's by our DFT code for the crystal's own cell, whose atoms were relaxed likewise, but on a k-mesh and with its symmetry kept. That hardly changed the gap. DD-RSH-CAM's share of exact exchange falls from 100% at short range to 18% at long range, which is the inverse of the crystal's electronic permittivity, and is half way between at 0.3 Å. Where a band edge is made of d levels whose shell isn't full, DD-RSH-CAM's gap can be far too wide: by 1 to 3 eV in the monoxides from MnO to NiO (Liu et al., 2020, J. Phys.: Condens. Matter 32, 015502). In our tests it is 0.7 eV too wide in TiO₂, whose shell is empty, and in LiCoO₂, whose cobalt has no moment, it is 6.5 eV where HSE06 gives 4.2.", "At each structure's end our DFT code searched for a lower electronic state, with the net spin free. The atoms were held in that search, so it can miss a state that is lower only once they have moved. For the states that count it found none more than 0.03 eV lower.", "At a charge of +4 the defect was also relaxed from the structure and spin that it has in HSE06, which gave no clearly lower state that it holds tightly.", "With r²SCAN, VASP also relaxed the states that are stable or nearly so in a larger supercell, of 168 atoms whose images lie 12.8 Å apart, and corrected them likewise. That changed their energies by +0.41 eV at +5, +0.20 eV at +4, +0.03 eV at +3, −0.06 eV at +2 and −0.07 eV at +1. DD-RSH-CAM wasn't run in that cell, and its energies at those charges are given the same changes. A still larger cell might move a level by up to as much again, either way. Any other charge takes the change of the nearest one that was repeated.", "As the Fermi level rises through the gap, the defect's charge goes from +5 to +4, then +3, then +2, then +1, then 0. (+5/+4) lies 0.63 eV above the valence-band top and 4.19 eV below the conduction-band bottom. (+4/+3) lies 1.12 eV above the valence-band top and 3.69 eV below the conduction-band bottom. (+3/+2) lies 1.47 eV above the valence-band top and 3.35 eV below the conduction-band bottom. (+2/+1) lies 1.68 eV above the valence-band top and 3.14 eV below the conduction-band bottom. (+1/0) isn't settled: at a charge of 0, its electron might trap itself in so polar a crystal, and no distortion that would trap it was calculated. It isn't known whether the defect can turn negative.", "Counting from the valence-band top, the study from r²SCAN's energies, in HSE06's gap of 4.1 eV, has (+5/+4) at 0.81 eV; (+4/+3) at 0.99 eV; (+3/+2) at 1.37 eV; (+2/+1) at 1.48 eV; (+1/0) not settled. That puts (+5/+4) 3.25 eV, (+4/+3) 3.08 eV, (+3/+2) 2.69 eV and (+2/+1) 2.58 eV below HSE06's conduction-band bottom.", "At a charge of +1, it has 3 O at 2.10 to 2.16 Å. At a charge of +2, with one unpaired electron and 47% of the atoms' spin on one Ag, it has 6 O at 2.06 to 2.47 Å. At a charge of +3, with two unpaired electrons and 34% of the atoms' spin on one Ag, it has 6 O at 2.08 to 2.20 Å. At a charge of +4, with one unpaired electron and 70% of the atoms' spin on one O, it has 6 O at 1.94 to 2.35 Å. At a charge of +5, it has 6 O at 1.90 to 1.99 Å.", "The defect's own relaxation in DD-RSH-CAM gained 0.48 eV at +5, 0.53 eV at +4, 0.22 eV at +3, 0.21 eV at +2 and 0.17 eV at +1.", "At a charge of +2 the defect can capture an electron from the conduction-band bottom, which frees 3.14 eV. The atoms then move, by 7.6 amu^½ Å in mass-weighted distance, and give 1.45 eV to phonons, so the emission peaks at 1.69 eV. Of that relaxation, 0.31 eV is the correction for the cell's size, mostly for the ions' polarisation beyond it. The motion and its forces are only those within the cell. By the forces that set off that motion, the phonons' mean energy is 61 meV. That makes the band 0.70 eV wide at half its height in the cold, and 0.77 eV at 300 K. The two states' parabolas cross 0.50 eV up, which is the classical barrier to capture without light. Any error in DD-RSH-CAM's gap passes into these energies. Stiff modes rule the phonons' mean energy, and far softer ones the atoms' motion, so that Huang–Rhys factor can't be trusted. This isn't the light of a transition within Ag's own d or f shells, which wasn't calculated. This hybrid's light, as it's calculated here, wasn't checked against measurement.", "Where Ag has a partly filled d or f shell, its levels are less sure, since its starting structures and spins come from semilocal functionals, and a hybrid too can misplace such a shell. At a charge of +5 the correction for the cell's size is 0.5 eV. It takes the charge as a point, and hasn't been tested here at so high a charge, so what rests on that state is less sure than usual.", "The charge +2 is stable by only 0.10 eV, which is within this method's error, so it may not be stable at all.", "The search can miss holes that are trapped on separate anions, and the hybrid was given a further start for them only where its notes say so, on one choice of atoms. So a state with several holes may lie lower than any here, by some tenths of an eV or more, which would move or add levels on the valence band's side."]}, "run_times": ["HSE06 single point, with a search for lower states, in our DFT code, 2 runs (70 to 71 atoms): 194 to 276 s each on 8 vCPUs (AMD EPYC, Intel Xeon).", "HSE06 relaxation, with a search for lower states, in our DFT code, 10 runs (70 to 71 atoms): 216 to 2,748 s each on 8 vCPUs (AMD EPYC, Intel Xeon).", "HSE06 band edges of the host in our DFT code (14 atoms): 23 s on 16 vCPUs (AMD EPYC).", "HSE06 relaxation of the host's own cell in our DFT code (14 atoms): 71 s on 8 vCPUs (AMD EPYC).", "HSE06 band edges of the host in our DFT code (14 atoms): 105 s on 8 vCPUs (Intel Xeon).", "DD-RSH-CAM single point, with a search for lower states, in our DFT code, 2 runs (70 to 71 atoms): 179 to 458 s each on 8 vCPUs (AMD EPYC).", "DD-RSH-CAM relaxation, with a search for lower states, in our DFT code, 9 runs (70 to 71 atoms): 336 to 5,474 s each on 8 vCPUs (AMD EPYC, Intel Xeon).", "DD-RSH-CAM band edges of the host in our DFT code (14 atoms): 26 s on 16 vCPUs (AMD EPYC).", "DD-RSH-CAM relaxation of the host's own cell in our DFT code (14 atoms): 243 s on 8 vCPUs (Intel Xeon).", "DD-RSH-CAM band edges of the host in our DFT code (14 atoms): 176 s on 8 vCPUs (Intel Xeon).", "HSE06 single point of a reference in our DFT code (1 atoms): 16 s on 8 vCPUs (AMD EPYC).", "r²SCAN single point, with a search for lower states, in our DFT code, 6 runs (70 to 71 atoms): 47 to 324 s each on 8 vCPUs (AMD EPYC, Intel Xeon).", "r²SCAN single point of a reference in our DFT code (1 atoms): 4 s on 8 vCPUs (AMD EPYC).", "G₀W₀ of the host in our DFT code (14 atoms): 17 s on 16 vCPUs (AMD EPYC).", "G₀W₀ of a doped supercell in our DFT code, 3 runs (71 atoms): 51 to 94 s each on 16 vCPUs (AMD EPYC, Intel Xeon)."]}